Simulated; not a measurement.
{"formula": "Ti6MnTe2", "space_group": "P-62m", "property": "plasma frequency and Fermi velocity", "method": {"name": "r²SCAN", "program": "The DFT code and BoltzTraP2 26.3.1", "known_error": "In our tests on 28 metals, its plasma frequencies missed the measured ones by 13% in the median and were mostly too high, most of all in the magnets Fe and FeSn, at 1.7 and 2.6 times the measured."}, "notes": ["BoltzTraP2 interpolated the bands from 294 irreducible k-points. The sums over the Fermi surface are at 300 K, without spin–orbit coupling. The plasma frequency is Drude's, unscreened. All electrons are taken to have one mean free path λ, which isn't calculated. Correlations that make electrons heavier are left out.", "These are the figures of the magnetic order that is given, and can change much with that order.", "The remaining notes are on the crystal's structure and ground state.", "r²SCAN can give a metal moments that are too large, or that the real one lacks, and can choose the wrong order."], "structure": {"cell": {"a": 7.212, "c": 3.526}, "sites": [["Ti", "3f", 0.4001, 0, 0], ["Ti", "3g", 0.7618, 0, 0.5], ["Mn", "1a", 0, 0, 0], ["Te", "2d", "1/3", "2/3", 0.5]], "relaxed_in": "r²SCAN", "starting_structure": "a calculated one from the Open Quantum Materials Database"}, "values": {"plasma_frequency_eV": 2.23, "rms_fermi_velocity_1e5_m_per_s": 2.26, "resistivity_times_mean_free_path_1e-16_ohm_m2": 23.7, "lowest_plasma_frequency_eV": 1.54, "highest_plasma_frequency_eV": 3.19, "resistivity_times_mean_free_path_along_best_axis_1e-16_ohm_m2": 12.2, "resistivity_times_mean_free_path_along_worst_axis_1e-16_ohm_m2": 44.8, "spin_polarisation_of_current_percent": 21}, "ground_state": {"method": "r²SCAN", "program": "dft", "energy_above_hull_meV_per_atom": 40, "magnetic_order": "ferromagnetic"}, "notes_on_the_results": {"notes": ["The plasma frequency is 1.54 eV in the ab plane and 3.19 along c, with a root mean square of 2.23.", "The resistivity times λ is 44.8 × 10⁻¹⁶ Ω m² in the ab plane and 12.2 along c, with a harmonic mean of 23.7.", "The mean plasma frequency is 1.73 eV for the majority spin and 1.41 eV for the minority spin, which add in squares. In these sums the two spins have 0.31 and 0.35 states per eV and atom, with root-mean-square velocities of 2.56 and 1.95 × 10⁵ m/s. With one relaxation time, the current's spin polarisation is 21%, in favour of the majority spin."]}, "run_times": {"this_property": ["r²SCAN single point with band energies, 5 runs (9 atoms, 672 k-points, spin-polarised): from 18 s (bands at 56 k-points) to 57 s (bands at 320 k-points) on 16 vCPUs (AMD EPYC), summing to 3.1 min.", "BoltzTraP2, band interpolation and Boltzmann transport, 3 runs (9 atoms): from 6 s (16 bands, 56 irreducible k-points) to 9 s (18 bands, 294 irreducible k-points) on 4 vCPUs (AMD EPYC), summing to 21 s.", "Together these used 51 vCPU-minutes."]}}